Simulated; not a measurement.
{"formula": "InTaSe2", "space_group": "P-6m2", "property": "surface energy and work function", "of": {"face": "(1 0 -1 0)", "terminations": ["half a plane of InSe2, with Ta at 0.99 Å beneath it as cut", "half a plane of InSe2, with Ta at 1.98 Å beneath it as cut"]}, "method": {"name": "r²SCAN on a slab", "program": "dft", "known_error": "In our r²SCAN tests, work functions were 0.2 eV too low on average and up to 0.7 (37 faces of 16 crystals), and five elements' mean surface energies within 21% of measurement; compounds' are untested."}, "notes": ["The surface stress is rough: in our test on one face of a metal, it went from 0.8 to 1.9 N/m with the mesh and the thickness.", "The cut leaves half of one plane on each side, and a face that ends in a whole plane can have very different values.", "The cut breaks 9.3 In–In (3.43 Å), 9.3 Ta–Se (2.59 Å), 6.2 Ta–Ta (3.43 Å) and 3.1 In–Se (3.01 Å) bonds per nm², for the two new faces together.", "The slab's two sides differ, so its energy and stress are their means, and any pair of numbers is in the order of the terminations.", "The slab is bare and stoichiometric. A learned potential (PET-OMat) chose its cut and starting positions, from which r²SCAN relaxed it, with its middle held. A reconstruction may have been missed, and no other thickness was tried.", "The values leave out spin–orbit coupling."], "caution": "Some of these results are doubtful; see the notes after them.", "values": {"mean_surface_energy_J_per_m2": 0.7, "work_function_eV": [4.63, 4.5], "mean_tensile_surface_stress_averaged_over_directions_N_per_m": 0.3, "outer_atoms_move_out_from_slab_middle_A": [{"Se": {"least": 0.34, "greatest": 0.51}, "In": -0.79}, {"In": 0.2, "Se": 0.01}]}, "structure": {"cell": {"a": 3.435, "c": 9.345}, "sites": [["In", "1a", 0, 0, 0], ["Ta", "1d", "1/3", "2/3", 0.5], ["Se", "2g", 0, 0, 0.3225]], "relaxed_in": "r²SCAN", "starting_structure": "a calculated one from the Materials Project", "slab": {"atoms": 40, "thickness_A": 14.9, "surface_cell": {"a": 6.87, "b": 9.34, "gamma": 90.0}}}, "ground_state": {"method": "r²SCAN", "program": "dft", "energy_above_hull_meV_per_atom": 0, "magnetic_order": "none"}, "notes_on_the_results": {"notes": ["Relaxing forms new Ta–Se bonds of 2.60 Å in place of severed ones.", "It moves Se atoms by up to 2.5 Å, so the values are of a face that has rearranged, and may no longer end as it was cut.", "Another cut of this face gives 0.71 J/m², as the mean of its two sides."]}, "run_times": {"this_property": ["The learned potential PET-OMat, first guess at the structure, which DFT may not use (4 atoms): 10 s on 4 vCPUs (AMD EPYC).", "The learned potential PET-OMat, screening and relaxations of candidate slabs, 3 runs (at most 112 atoms): from 46 s (1 face) to 2.0 min (12 faces) on 16 vCPUs (Intel Xeon), summing to 4.0 min.", "r²SCAN relaxation in a fixed cell (8 atoms, 121 k-points, cell with vacuum, 4 steps): 20 s on 4 vCPUs (AMD EPYC).", "r²SCAN relaxation in a fixed cell, 4 runs (cell with vacuum): from 91 s (24 atoms, 44 k-points, 6 steps) to 3.9 min (40 atoms, 24 k-points, 10 steps) on 16 vCPUs (AMD EPYC), summing to 11 min.", "r²SCAN single point, 2 runs: 19 s (8 atoms, 256 k-points, cell with vacuum) and 84 s (4 atoms, 2,208 k-points) on 4 vCPUs (AMD EPYC).", "r²SCAN single point, 7 runs: from 29 s (8 atoms, 1,056 k-points) to 2.6 min (48 atoms, 48 k-points, cell with vacuum) on 16 vCPUs (AMD EPYC), summing to 9.5 min.", "r²SCAN single point (4 atoms, 1,792 k-points): 18 s on 4 vCPUs (AMD EPYC).", "Together these used 6.7 vCPU-hours.", "These runs were for 5 cuts of its faces together."]}}